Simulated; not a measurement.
{"formula": "La2Bi4O9", "space_group": "P-3c1", "property": "Bader charges", "method": {"name": "r²SCAN, with Bader's analysis of the density", "program": "our DFT code", "known_error": "In our tests on over 100 crystals, our DFT code's and VASP's mean charges of an element differed by 0.01 e in the median, and by about 0.3 e at most, in perchlorates, where our DFT code's match a calculation with all the electrons."}, "notes": ["A Bader charge is not an oxidation state: in a salt it's usually smaller, and in an alloy it also counts how the atoms share the space.", "Our own script averages the atoms' charges, and gives any maximum of the density on a bond between two like atoms of a non-metal or metalloid to those atoms.", "The values leave out spin–orbit coupling.", "The remaining notes are on the crystal's structure and ground state.", "With spin–orbit coupling a gap in r²SCAN is usually too narrow, so it needn't be nearer the real one than the gap without."], "caution": "The crystal's structure or ground state is in some doubt; see the notes after the results.", "values": {"mean_charges_e": {"La": 2.13, "Bi": 1.88, "O": -1.31}, "mean_basin_volumes_Å3": {"La": 19.2, "Bi": 19.8, "O": 14.8}}, "structure": {"cell": {"a": 6.259, "c": 14.813}, "sites": [["La", "4c", 0, 0, 0.1339], ["Bi", "4d", "1/3", "2/3", 0.0263], ["Bi", "4d", "1/3", "2/3", 0.3062], ["O", "6f", 0.2822, 0, 0.25], ["O", "12g", 0.0901, 0.3944, 0.9251]], "relaxed_in": "r²SCAN", "starting_structure": "a calculated one from the Alexandria database"}, "ground_state": {"method": "r²SCAN", "program": "our DFT code", "energy_above_hull_meV_per_atom": 111, "magnetic_order": "none"}, "notes_on_the_results": {"notes": ["The remaining notes are on the crystal's structure and ground state.", "Another structure of this formula, one from the Materials Project in space group C2, lies 53 meV per atom below the crystal.", "The ground state's band edges weren't searched for again with spin–orbit coupling, so its gap with that may be too wide.", "Without spin–orbit coupling, a wide gap in r²SCAN of an oxide of Bi is typically within about 10% of the measured edge of absorption."]}, "run_times": {"this_property": ["Our DFT code, r²SCAN single point with Bader charges (30 atoms, 72 k-points): 49 s on 4 vCPUs (AMD EPYC)."]}}